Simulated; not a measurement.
{"formula": "CsSmS2", "space_group": "R-3m", "property": "electronic permittivity and Born charges", "method": {"name": "HSE06 perturbation theory, with the ions held, on the structure from r²SCAN+rVV10", "program": "our DFT code", "known_error": "In our tests of HSE06 on 19 crystals without moments, the electronic permittivity was typically 2% from the measured one, and at worst 35% too low, but no tested crystal had 4f in the core."}, "notes": ["The indices and the reflectance, at normal incidence, hold well below the gap and above the vibrations, and the polarisability is by Clausius and Mossotti's relation. A single permittivity is a mean over directions, and the single index and the reflectance follow from the mean electronic permittivity. The principal indices are listed lowest first, and the birefringence is their spread.", "Tensors have x along a and y in the plane of a and b, and a Born tensor is that of the atom at its site's listed position, with a row for each direction of the field.", "The structure's stability wasn't tested in HSE06.", "The remaining notes are on the crystal's structure and ground state.", "Sm is calculated as trivalent, with its 4f electrons held in the core, so their moment and levels are left out. Its PAW file is pslibrary's, regenerated with an added f projector that was set by agreement with VASP.", "Sm's empty 4f level may really lie below the conduction band, and narrow the gap.", "The gap in r²SCAN+rVV10 is usually too narrow, unless a real 4f level lies inside it."], "caution": "Some of these results are doubtful; see the notes after them.", "values": {"electronic_permittivity": 4.51, "refractive_index": 2.12, "principal_refractive_indices": [2.032, 2.169, 2.169], "birefringence": 0.137, "reflectance_below_the_gap": 0.129, "electronic_polarisability_Å3_per_formula_unit": 15.4, "electronic_permittivity_tensor": [[4.7, 0, 0], [0, 4.7, 0], [0, 0, 4.13]], "born_charges_e": [{"site": "Cs", "mean": 1.43, "tensor": [[1.09, 0, 0], [0, 1.09, 0], [0, 0, 2.1]]}, {"site": "Sm", "mean": 3.61, "tensor": [[4.34, 0, 0], [0, 4.34, 0], [0, 0, 2.14]]}, {"site": "S", "mean": -2.52, "tensor": [[-2.72, 0, 0], [0, -2.72, 0], [0, 0, -2.12]]}]}, "structure": {"cell": {"a": 4.146, "c": 24.129}, "sites": [["Cs", "3a", 0, 0, 0], ["Sm", "3b", 0, 0, 0.5], ["S", "6c", 0, 0, 0.2288]], "relaxed_in": "r²SCAN+rVV10", "starting_structure": "a calculated one from the Materials Project"}, "ground_state": {"method": "r²SCAN+rVV10", "program": "our DFT code", "energy_above_hull_meV_per_atom": 0, "magnetic_order_without_4f_moments": "none"}, "notes_on_the_results": {"notes": ["The field's k-mesh was a little too coarse. So HSE06's response is corrected by two thirds of the change that r²SCAN shows from that mesh to a converged one, since HSE06's electronic permittivity changed by about that share in our tests. Uncorrected, the mean electronic permittivity is 4.44."]}, "run_times": {"this_property": ["Our DFT code, HSE06 single point (4 atoms, 49 k-points): 19 s on 16 vCPUs (AMD EPYC).", "Our DFT code, HSE06 DFPT permittivity and Born charges with their ground state (4 atoms, 49 k-points): 4.6 min on 16 vCPUs (AMD EPYC).", "Our DFT code, r²SCAN DFPT permittivity and Born charges with their ground state, 2 runs (4 atoms): 23 s (49 k-points) and 98 s (196 k-points, 256-point k-mesh for the field's response in a reduced basis, 672-point k-mesh for the sum of the electric susceptibility) on 4 vCPUs (AMD EPYC).", "Together these used 86 vCPU-minutes."]}}